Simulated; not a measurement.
{"formula": "CsVF4", "space_group": "P2/c", "property": "band gap", "method": {"name": "HSE06, without phonons or spin–orbit coupling", "program": "dft", "known_error": "In our tests on 44 magnetic insulators of 3d metals, HSE06 missed the measured gap, mostly an edge of absorption, by 0.7 eV on average, and was usually too wide."}, "notes": ["Whether the gap is direct is judged in the zone of the magnetic cell, which is twice as large as the crystal's primitive cell and folds its bands.", "Excitations within a partly filled d shell can absorb light far below this gap.", "The remaining notes are on the crystal's structure and ground state.", "r²SCAN+U can choose the wrong magnetic order, or give one to a crystal that really has none.", "With a U, an order of the d orbitals can distort a crystal far more than it really does."], "caution": "The crystal's structure or ground state is in some doubt; see the notes after the results.", "structure": {"cell": {"a": 7.757, "b": 6.568, "c": 10.971, "beta": 134.73}, "sites": [["Cs", "2e", 0, 0.4513, 0.25], ["Cs", "2f", 0.5, 0.5194, 0.25], ["V", "2a", 0, 0, 0], ["V", "2d", 0.5, 0, 0], ["F", "4g", 0.014, 0.2845, 0.9848], ["F", "4g", 0.2066, 0.0284, 0.2451], ["F", "4g", 0.2952, 0.0439, 0.5402], ["F", "4g", 0.4552, 0.2841, 0.987]], "relaxed_in": "r²SCAN+U (U = 1 eV on V)", "starting_structure": "a calculated one from the Materials Project"}, "values": {"band_gap_eV": 3.63, "gap_type": "direct", "least_direct_gap_eV": 3.63, "sizes_of_the_largest_moments_within_atomic_spheres_μB": {"V": 1.51}}, "ground_state": {"method": "r²SCAN+U", "program": "dft", "energy_above_hull_meV_per_atom": 0, "band_gap_eV": 1.86, "magnetic_order": "antiferromagnetic", "kind_of_order_is_decided_in_this_method": false}, "notes_on_the_results": {"notes": ["The remaining notes are on the crystal's structure and ground state.", "The crystal's structure is within 0.1 Å of space group Pmmn.", "The crystal's relaxation began in space group Pmmn with 24 atoms in the primitive cell, and didn't keep that symmetry.", "The magnetic order is undecided, since the lowest states are too close to rank with confidence."]}, "run_times": {"this_property": ["HSE06 single point with band energies (48 atoms, 8 k-points, bands at 4 k-points, spin-polarised): 2.9 min on 32 vCPUs (AMD EPYC)."]}}